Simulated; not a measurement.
{"formula": "Pb2YTaO6", "space_group": "C2/m", "property": "spin–orbit splittings at the band edges", "method": {"name": "r²SCAN with spin–orbit coupling", "program": "dft", "known_error": "In our tests on 11 semiconductors with no atom heavier than tellurium, r²SCAN's split-off energies were typically 5% under the measured ones (in Carrier and Wei, arXiv:cond-mat/0403409), while its gaps are usually too narrow, and its spin splittings have had only one test against measurement (Sakano et al., arXiv:1205.3005)."}, "notes": ["The bands, and so the gap, were made self-consistent with spin–orbit coupling, with no atom moved.", "The crystal has an inversion, which with time reversal keeps every level twofold, so no band's spins are split.", "Coordinates of k are in the reciprocal axes of the conventional cell.", "The remaining notes are on the crystal's structure and ground state.", "The gap in r²SCAN is typically 20 to 30% too narrow, by our tests.", "With spin–orbit coupling a gap in r²SCAN is usually too narrow, so it needn't be nearer the real one than the gap without."], "values": {"r²SCAN_gap_without_the_coupling_eV": 2.48, "r²SCAN_gap_with_the_coupling_eV": 2.18, "valence_top_at": "zone-boundary point k = (0.5, 0.5, −0.5)", "conduction_bottom_at": "zone-boundary point k = (1, 0, 0)", "valence_spin_splitting_meV": 0, "valence_spin_splitting_coefficient_α_eV_Å": 0, "conduction_spin_splitting_meV": 0, "conduction_spin_splitting_coefficient_α_eV_Å": 0}, "structure": {"cell": {"a": 10.039, "b": 5.859, "c": 5.966, "beta": 124.94}, "sites": [["Pb", "4i", 0.2457, 0, 0.7209], ["Y", "2a", 0, 0, 0], ["Ta", "2d", 0, 0.5, 0.5], ["O", "4i", 0.2683, 0, 0.1875], ["O", "8j", 0.0516, 0.26, 0.3204]], "relaxed_in": "r²SCAN", "starting_structure": "a calculated one from the Open Quantum Materials Database"}, "ground_state": {"method": "r²SCAN", "program": "dft", "energy_above_hull_meV_per_atom": 54, "magnetic_order": "none"}, "notes_on_the_results": {"notes": ["Without the coupling, neither edge is a threefold level that lies clear of the other bands, so no split-off energy is given."]}, "run_times": {"this_property": ["r²SCAN+SOC single point with band energies (10 atoms, 4×4×4 k-mesh, with a search for the band edges over many further k-points): 8 s on 16 vCPUs (AMD EPYC)."]}}